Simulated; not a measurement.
{"formula": "SrLa2Ir", "space_group": "R-3m", "property": "Bader charges", "method": {"name": "r²SCAN, with Bader's analysis of an all-electron density by linearised augmented plane waves (LAPW), on the structure that was relaxed by PAW", "program": "The DFT code, after a first analysis in the DFT code", "known_error": "LAPW is used since a first analysis by PAW showed a very flat density between the atoms. There a small change of the density can create, remove or multiply the electrons outside the atoms, and the DFT code warns that even a small error or strain can change an atom's charge by over 1 e. We give no figure for LAPW's own error, and these values are for one functional, one volume and one k-mesh, and for its default basis. A larger basis can still change or remove a faint maximum."}, "notes": ["A Bader charge is not an oxidation state: in a salt it's usually smaller, and in an alloy it also counts how the atoms share the space.", "Our own script averages the atoms' charges, and gives any maximum of the density on a bond between two like atoms of a non-metal or metalloid to those atoms.", "Electrons between the atoms, as in an electride, count as an atom's unless the density has a maximum there.", "The values leave out spin–orbit coupling."], "caution": "The crystal's structure or ground state is in some doubt; see the notes after the results.", "values": {"mean_charges_e": {"Sr": 0.23, "La": 0.95, "Ir": -2.06}, "mean_basin_volumes_Å3": {"Sr": 51.8, "La": 36.7, "Ir": 35.8}, "electrons_outside_the_atoms_per_formula_unit": 0.07}, "structure": {"cell": {"a": 4.254, "c": 31.107}, "sites": [["Sr", "3a", 0, 0, 0], ["La", "6c", 0, 0, 0.2146], ["Ir", "3b", 0, 0, 0.5]], "relaxed_in": "r²SCAN", "starting_structure": "a calculated one from the Alexandria database"}, "ground_state": {"method": "r²SCAN", "program": "dft", "energy_above_hull_meV_per_atom": null, "magnetic_order": "ferromagnetic", "kind_of_order_is_decided_in_this_method": false}, "notes_on_the_results": {"notes": ["The density has maxima away from the nuclei, whose 0.07 electrons per formula unit belong to no atom.", "Those maxima are faint: on the way to a nearby nucleus the density falls by at most 0.028%. The charges of a formula unit's atoms add up to the electrons outside the atoms, and so depend on them too.", "A run by PAW on the same build, with a cutoff of 700 eV, has 0.06 electrons per formula unit outside the atoms, and the same charges within 0.01 e.", "The LAPW run was spin-polarised, and its cell of 4 atoms ended with an absolute magnetisation of 0.39 μB, for the first analysis's 0.37. Its warning lost_moment compares with the moments that it began with.", "The remaining notes are on the crystal's structure and ground state.", "DFT often gives a metal weak moments that the real one lacks, so this one's may not be real."]}, "run_times": {"this_property": ["r²SCAN single point with Bader charges (4 atoms, 1,728 k-points, spin-polarised): 38 s on 16 vCPUs (AMD EPYC).", "r²SCAN all-electron LAPW single point with Bader charges (4 atoms, 1,728 k-points, spin-polarised): 11 min on 4 vCPUs (Intel Xeon).", "r²SCAN single point with Bader charges (4 atoms, 1,728 k-points, spin-polarised, 700 eV cutoff): 5.4 min on 4 vCPUs (Intel Xeon).", "Together these used 76 vCPU-minutes."]}}